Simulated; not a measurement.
{"formula": "FePt2", "space_group": "Cmcm", "property": "orbital make-up of the electronic states", "method": {"name": "r²SCAN, with Löwdin's projections of the states", "program": "our DFT code", "known_error": "In our tests on 61 crystals, our DFT code and VASP agreed within 0.05 eV on a centre and 1 point on a share nine times in ten, but another choice of orbitals often changes a share by 10 to 60% of itself, and typically moves a centre by 0.1 eV, or by 0.3 for an early metal's d and 0.7 for a metal's p."}, "notes": ["Our DFT code projects the states on free atoms' orbitals, made orthogonal by Löwdin's method, and our own script averages over energy, so counts and shares are approximate.", "A shell's centre is the mean energy of the middle 80% of its filled states, over all its element's atoms, and its marks are the means around their 10% and 90% points. Its count includes its share of the bonds, so a formally empty shell has one too.", "Energies are from the Fermi level, and states are counted down to −12 eV. A shell may have gaps between its marks, so its centre is a mean and needn't be a level. Weight in a distant band can pull a mark far out, and the centre too.", "Densities of states are of both spins, and are converged to about 5%, except beside narrow peaks and in dips. Those at the Fermi level are averaged over about 0.1 eV, so beside a steep edge they take in its tail.", "The rest of the states lies in shells that aren't named, such as most elements' outer s, or in no orbital, as between the atoms. Most metals' empty p shells aren't projected on, so their neighbours' counts and shares take in part of that weight.", "These states are calculated without spin–orbit coupling, which would split Pt 5d.", "The remaining notes are on the crystal's structure and ground state.", "r²SCAN puts the magnetic metals Cr, Fe and Co too low in energy beside many of their compounds, so one that has been made can seem unstable, most of all where that element is among its competing phases.", "r²SCAN can give a metal moments that are too large, or that the real one lacks, and can choose the wrong order."], "caution": "The crystal's structure or ground state is in some doubt; see the notes after the results.", "values": {"filled_shells": {"Fe 3d": {"electrons_per_atom": 6.5, "centre_eV": -3.64, "lower_mark_eV": -5.8, "upper_mark_eV": -1.0}, "Pt 5d": {"electrons_per_atom": 9.0, "centre_eV": -3.67, "lower_mark_eV": -6.2, "upper_mark_eV": -1.2}}, "states_at_the_fermi_level_per_eV_per_atom": 0.65, "mean_states_per_eV_per_atom_in_ranges_from_the_fermi_level": {"−1.5 to 0 eV": 0.92, "−0.3 to 0 eV": 0.64, "0 to 0.3 eV": 0.59, "0 to 1.5 eV": 0.89}, "shares_at_the_fermi_level_percent": {"Fe 3d": 49, "Pt 5d": 38, "the rest": 13}, "states_at_the_fermi_level_per_eV_per_atom_of_its_element": {"Fe 3d": 0.95, "Pt 5d": 0.37}}, "structure": {"cell": {"a": 3.81, "b": 11.589, "c": 3.928}, "sites": [["Fe", "4c", 0, 0.0856, 0.25], ["Pt", "4c", 0, 0.4216, 0.25], ["Pt", "4c", 0, 0.746, 0.25]], "relaxed_in": "r²SCAN", "starting_structure": "a calculated one from the Alexandria database"}, "ground_state": {"method": "r²SCAN", "program": "our DFT code", "energy_above_hull_meV_per_atom": 16, "magnetic_order": "ferromagnetic"}, "notes_on_the_results": {"notes": ["Within 1.5 eV of the Fermi level the density of states, per eV and atom and averaged over about 0.1 eV, is highest (1.35) at +1.25 eV. Within 1.5 eV of the Fermi level it is lowest (0.54) at −0.30 eV.", "The remaining notes are on the crystal's structure and ground state.", "Another structure of this formula, one from Alexandria in space group I4/mmm, lies 13 meV per atom below the crystal."]}, "run_times": {"this_property": ["Our DFT code, r²SCAN single point with density of states (6 atoms, 900 k-points, 5,508-point k-mesh for the density of states, spin-polarised): 63 s on 16 vCPUs (AMD EPYC)."]}}